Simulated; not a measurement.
{"formula": "Cs3AlSb2", "space_group": "Ibam", "property": "orbital make-up of the electronic states", "method": {"name": "r²SCAN+rVV10, with Löwdin's projections of the states", "program": "our DFT code", "known_error": "In our tests on 61 crystals, our DFT code and VASP agreed within 0.05 eV on a centre and 1 point on a share nine times in ten, but another choice of orbitals often changes a share by 10 to 60% of itself, and typically moves a centre by 0.1 eV, or by 0.3 for an early metal's d and 0.7 for a metal's p."}, "notes": ["Our DFT code projects the states on free atoms' orbitals, made orthogonal by Löwdin's method, and our own script averages over energy, so counts and shares are approximate.", "A shell's centre is the mean energy of the middle 80% of its filled states, over all its element's atoms, and its marks are the means around their 10% and 90% points. Its count includes its share of the bonds, so a formally empty shell has one too.", "Energies are from the valence-band top, and states are counted down to −17 eV. A shell may have gaps between its marks, so its centre is a mean and needn't be a level. Weight in a distant band can pull a mark far out, and the centre too.", "The shares of the highest filled and the lowest empty state are means over any states that are degenerate with them. Those within 0.3 eV can differ, since a flatter band nearby can outweigh that state.", "The empty d shell of Cs isn't projected on, so the other atoms' shares take in part of that weight.", "These states are calculated without spin–orbit coupling, which would split Cs 5p and Sb 5p.", "The remaining notes are on the crystal's structure and ground state.", "Without spin–orbit coupling, a narrow gap in r²SCAN+rVV10 of a compound of Sb, Te, Hg or Tl can be too wide as well as too narrow."], "caution": "Some of these results are doubtful; see the notes after them.", "structure": {"cell": {"a": 8.883, "b": 16.055, "c": 7.36}, "sites": [["Cs", "4a", 0, 0, 0.25], ["Cs", "8j", 0.2209, 0.3279, 0], ["Al", "4b", 0.5, 0, 0.25], ["Sb", "8j", 0.1678, 0.5887, 0]], "relaxed_in": "r²SCAN+rVV10", "starting_structure": "a calculated one from the Open Quantum Materials Database"}, "values": {"filled_shells": {"Cs 5p": {"electrons_per_atom": 6.0, "centre_eV": -9.86, "lower_mark_eV": -10.5, "upper_mark_eV": -9.3}, "Al 3p": {"electrons_per_atom": 2.0, "centre_eV": null, "lower_mark_eV": null, "upper_mark_eV": -1.0}, "Sb 5s": {"electrons_per_atom": 1.6, "centre_eV": -8.21, "lower_mark_eV": -9.9, "upper_mark_eV": -5.3}, "Sb 5p": {"electrons_per_atom": 4.3, "centre_eV": -1.27, "lower_mark_eV": -3.7, "upper_mark_eV": -0.3}}, "shares_within_0.3_eV_of_the_valence_band_top_percent": {"Sb 5p": 90, "the rest": 10}, "shares_within_0.3_eV_of_the_conduction_band_bottom_percent": {"Sb 5s": 17, "Sb 5p": 8, "Al 3p": 1, "the rest": 74}, "shares_of_the_highest_filled_state_percent": {"Sb 5p": 93, "the rest": 7}, "shares_of_the_lowest_empty_state_percent": {"Sb 5s": 23, "the rest": 77}}, "ground_state": {"method": "r²SCAN+rVV10", "program": "our DFT code", "energy_above_hull_meV_per_atom": 17, "magnetic_order": "none"}, "notes_on_the_results": {"notes": ["Part of Al 3p lies far down, among the s bands, which pull its lower mark down to −9.1 eV, and can pull its centre too, which comes out at −3.56 eV, so neither is given as a value.", "The highest energy at which Cs 5p holds most of the states is −9.22 eV, and the next band begins 0.10 eV above that.", "The rest of the states lies in shells that aren't named, such as most elements' outer s, or in no orbital, as between the atoms. At the conduction-band bottom it is so large that the named shells are a poor description. Most metals' empty p shells aren't projected on, so their neighbours' counts and shares take in part of that weight."]}, "run_times": {"this_property": ["Our DFT code, r²SCAN+rVV10 single point with density of states (12 atoms, 5×5×5 k-mesh, 9×9×9 k-mesh for the density of states): 33 s on 16 vCPUs (AMD EPYC)."]}}